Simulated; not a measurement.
{"formula": "RbNaPoCl6", "space_group": "P312", "property": "Bader charges", "method": {"name": "r²SCAN+rVV10, with Bader's analysis of the density", "program": "our DFT code", "known_error": "In our tests on over 100 crystals, our DFT code's and VASP's mean charges of an element differed by 0.01 e in the median, and by about 0.3 e at most, in perchlorates, where our DFT code's match a calculation with all the electrons."}, "notes": ["A Bader charge is not an oxidation state: in a salt it's usually smaller, and in an alloy it also counts how the atoms share the space.", "Our own script averages the atoms' charges, and gives any maximum of the density on a bond between two like atoms of a non-metal or metalloid to those atoms.", "The values leave out spin–orbit coupling.", "The remaining notes are on the crystal's structure and ground state.", "Nearly all the compounds of Po from which the hull is built are copies of like elements' compounds, so a missing competing phase is likelier than usual.", "Without spin–orbit coupling, the gap in r²SCAN+rVV10 of a compound of Pb, Bi or Po can be far wider than the real one, as it is in PbTe and Bi₂Te₃.", "With spin–orbit coupling a gap in r²SCAN+rVV10 is usually too narrow, so it needn't be nearer the real one than the gap without."], "values": {"mean_charges_e": {"Rb": 0.89, "Na": 0.88, "Po": 2.04, "Cl": -0.63}, "mean_basin_volumes_Å3": {"Rb": 29.1, "Na": 9.0, "Po": 18.6, "Cl": 36.5}}, "structure": {"cell": {"a": 7.021, "c": 6.884}, "sites": [["Rb", "1a", 0, 0, 0], ["Na", "1d", "1/3", "2/3", 0.5], ["Po", "1f", "2/3", "1/3", 0.5], ["Cl", "6l", 0.3792, 0.0165, 0.7203]], "relaxed_in": "r²SCAN+rVV10", "starting_structure": "a guess, made by putting other elements into another crystal's structure, with its cell estimated from like compounds, by learned potentials and a fit to DFT's volumes"}, "ground_state": {"method": "r²SCAN+rVV10", "program": "our DFT code", "energy_above_hull_meV_per_atom": 28, "magnetic_order": "none"}, "notes_on_the_results": {"notes": ["The basins leave out 6% of the cell, where the density is under 0.001 electrons per bohr³."]}, "run_times": {"this_property": ["Our DFT code, r²SCAN+rVV10 single point with Bader charges (9 atoms, 150 k-points): 38 s on 4 vCPUs (Intel Xeon)."]}}